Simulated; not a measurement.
{"material": "amorphous SiO₂/largely crystalline HfO₂ with an oxide layer of 50% Dy and 50% Y", "family": "dipole layers between amorphous silica and largely crystalline hafnia", "design": {"dopant": "Dy", "codopant": "Y", "share": 50}, "added_cations_1e14_per_cm2": {"Dy": 3.63, "Y": 3.63}, "method": "Learned potentials made this structure. NEP89 quenched the two films, and PET-MAD relaxed them, and then, with every mass set to 25 u, melted the middle of the stack at 5000 K, held it at 3200 K for 4.5 ps, cooled it to 1400 K in 9 ps and then to 100 K, and relaxed it. r²SCAN in our DFT code at 500 eV (PAW, Γ point, dipole correction) then relaxed it for up to 12 steps, towards 0.12 eV/Å. Atoms tagged 0 stayed where the potentials put them, and those tagged 2 moved as one body. The undoped stacks' and crystalline oxides' values were calculated beforehand in our DFT code, with the same PAW files. A threshold shift is the vacuum step of a blank, which is the same stack with a layer of HfO₂, less this stack's. The learned potential is poor for open 4f shells, so it melted Y in place of Dy, and only the DFT relaxation tells the two apart. There Dy is trivalent, with its 4f electrons held in the core, so their levels are left out of the gap.", "check_against_measurements": "This method missed its check: for six elements, differences between mean shifts were 0.32 V off, where 0.25 was allowed and predicting no change gives 0.44. That supports a large change's direction, and not its size. The other quantities are unchecked. Measured with Dy alone, in other stacks: about −0.25 V from a 1 nm cap, of which an unknown share reached the interface (Van Elshocht et al., Journal of Vacuum Science and Technology B 27, 209, 2009). Measured with Y alone, in other stacks: −0.14 V for 0.1 nm of its oxide, and −0.22 V for 0.7 nm (Zheng et al., IEEE Transactions on Electron Devices, 2022).", "limits": "There is no silicon channel, gate metal or fixed charge, and the layer was put at the interface by hand. The potentials have no explicit long-range electrostatics. PET-MAD's energies favour large dipoles more than r²SCAN's do, so it probably exaggerates differences between layers. The slab's free faces can set its gap. The melt's height is fixed by an assumed volume for each oxide, which the added thickness mostly repeats.", "note": "This is one small glass. Its step scatters from glass to glass by 0.6 to 1.2 V, depending on the layer, so only the mean of many is a prediction. A state's shares are as our DFT code divides it among the atoms, and another division would give other shares.", "caution": "Some of these results are doubtful; see the notes after them.", "zero_of_the_shifts": "The blank only adds HfO₂ to HfO₂, which should shift nothing, yet its vacuum step lies 0.26 ± 0.05 V from that of the stack with no layer, for an unknown cause. So the zero of these shifts is unsure by about that much, and those from the blank were mostly more negative than the measured ones.", "threshold_shift_of_all_cells_V": {"mean": -0.301, "standard_error": 0.07, "cells": 128, "mean_from_the_stack_with_no_layer": -0.036}, "r2SCAN": {"vacuum_step_hafnia_less_silica_eV": -2.472, "slab_gap_eV": 3.416, "highest_filled_state_shares": {"O": 0.95, "Si": 0.01, "Hf": 0.01, "Dy": 0.01, "Y": 0.03}, "lowest_empty_state_shares": {"O": 0.4, "Si": 0.0, "Hf": 0.6, "Dy": 0.0, "Y": 0.0}, "threshold_shift_V": 1.556, "largest_force_left_eV_per_angstrom": 0.076, "dopants": {"Dy": {"effective_coordination_number": 5.49, "oxygen_bond_angstrom": 2.265, "share_of_its_oxygens_on_Si": 0.45, "share_of_its_oxygens_on_Hf": 0.5}, "Y": {"effective_coordination_number": 4.7, "oxygen_bond_angstrom": 2.217, "share_of_its_oxygens_on_Si": 0.47, "share_of_its_oxygens_on_Hf": 0.47}}, "Si_O_Si_bridges": 42, "oxygens_on_one_Si": 12, "O_O_bonds": 0}, "structure_from_the_learned_potentials": {"cell_angstrom": [10.5, 10.5, 30.0], "elements": "O O O O O O O O O O Si O O Si O Si O Si Si Si O O Si O Si Si O O O O O O O O O Si Si Si Si O O O O Si Si Si Si O O O O O O Si O Si Si Si O Si Si O O O Si O O O O O O O O O Hf O O Hf O O O O Hf Hf O Hf Hf O O O O O O O Hf Hf Hf O O O Hf O O O O Hf O O O O O Hf Hf O O O O Hf O O O Hf Hf O O Hf Hf O O O Hf O Hf O O Hf Hf O Hf O Hf O O O Dy O Dy O O Dy Y O O O O Y O Dy Y O Y O O O", "tags": "11111101011001100110110011000111111010000000110010101101010001010100000021221212222211112112111112211221111222121222221121212211222221111121221111111111111111111111", "positions_angstrom": [[2.083, 5.965, 12.574], [4.132, 6.97, 13.911], [9.709, 10.046, 11.358], [1.331, 0.498, 10.261], [10.158, 5.387, 11.483], [0.758, 3.891, 13.442], [4.453, 9.65, 7.125], [10.347, 1.324, 13.399], [8.537, 1.467, 6.677], [8.404, 7.12, 10.714], [3.72, 5.956, 12.658], [7.376, 3.233, 5.364], [0.946, 4.693, 7.366], [6.35, 0.786, 12.521], [5.887, 0.265, 11.035], [6.876, 3.673, 9.287], [5.668, 2.308, 6.889], [9.048, 9.393, 15.582], [1.366, 2.095, 10.641], [7.638, 4.477, 6.405], [7.687, 4.583, 10.403], [6.988, 2.12, 9.708], [7.037, 1.801, 6.149], [3.736, 7.984, 9.184], [10.092, 2.837, 12.846], [10.423, 10.285, 9.916], [4.227, 7.091, 6.778], [0.634, 2.072, 6.957], [2.06, 8.692, 7.259], [9.628, 9.561, 14.088], [6.542, 6.425, 12.524], [4.175, 6.31, 11.124], [7.936, 0.826, 12.804], [10.427, 2.622, 11.257], [10.399, 6.351, 13.972], [10.15, 5.696, 7.389], [9.33, 6.368, 15.202], [1.544, 3.213, 7.695], [5.978, 0.838, 9.536], [6.539, 0.26, 5.772], [0.088, 8.867, 9.091], [5.784, 6.479, 8.754], [7.687, 3.846, 7.903], [4.573, 2.698, 8.015], [7.167, 7.626, 11.612], [4.896, 7.175, 9.962], [0.469, 8.68, 7.509], [9.09, 5.178, 6.264], [5.967, 8.148, 10.644], [5.279, 3.87, 8.929], [7.519, 8.761, 12.662], [10.352, 9.984, 6.733], [2.562, 2.296, 11.651], [9.366, 0.101, 12.857], [9.738, 0.863, 8.864], [0.591, 5.426, 12.83], [5.798, 6.813, 7.147], [8.974, 5.659, 10.386], [4.536, 1.378, 8.97], [9.944, 0.983, 7.263], [3.575, 8.362, 7.595], [7.791, 6.345, 14.825], [6.461, 5.6, 6.318], [5.545, 10.452, 13.66], [6.073, 9.755, 6.988], [5.88, 2.348, 12.676], [9.519, 5.755, 8.882], [6.605, 8.215, 6.836], [3.15, 3.108, 7.354], [6.627, 10.364, 8.404], [1.504, 2.949, 9.282], [10.481, 7.232, 6.992], [4.594, 1.367, 22.819], [3.046, 5.035, 16.074], [1.092, 8.088, 24.209], [1.089, 9.342, 22.625], [8.145, 0.029, 18.876], [6.34, 5.503, 23.108], [6.395, 2.715, 20.743], [1.094, 6.616, 22.821], [6.34, 4.129, 24.578], [8.088, 9.344, 22.626], [9.841, 5.505, 23.108], [4.593, 2.836, 24.21], [5.507, 6.489, 16.894], [1.154, 4.031, 20.478], [9.876, 1.231, 18.375], [9.813, 4.859, 20.911], [8.091, 6.619, 22.818], [7.474, 7.734, 19.468], [4.525, 0.082, 18.881], [1.094, 4.091, 22.629], [4.467, 5.118, 18.902], [6.338, 10.247, 20.828], [3.834, 6.988, 15.989], [1.046, 9.551, 20.567], [2.846, 1.518, 19.089], [2.843, 1.689, 24.636], [2.841, 4.13, 24.587], [2.428, 7.446, 17.454], [7.976, 4.068, 20.43], [9.836, 1.69, 24.636], [2.843, 6.94, 24.636], [6.322, 5.32, 20.884], [9.743, 5.21, 16.271], [6.223, 6.397, 18.77], [4.135, 1.916, 15.385], [6.341, 9.38, 24.584], [8.092, 1.372, 22.81], [4.591, 6.619, 22.817], [2.837, 0.12, 20.957], [9.839, 0.254, 23.109], [4.665, 3.867, 20.512], [6.34, 6.938, 24.635], [9.841, 6.94, 24.634], [4.597, 9.343, 22.624], [4.588, 4.091, 22.627], [2.841, 0.254, 23.108], [2.469, 8.14, 20.316], [8.407, 2.492, 19.204], [1.09, 1.367, 22.825], [4.434, 9.34, 20.439], [4.593, 8.088, 24.208], [9.837, 0.07, 21.021], [2.842, 9.381, 24.577], [8.091, 2.838, 24.205], [6.472, 1.336, 19.185], [2.898, 2.836, 20.641], [8.091, 4.096, 22.623], [6.346, 1.687, 24.633], [8.09, 8.088, 24.21], [9.84, 4.132, 24.58], [6.344, 0.251, 23.108], [2.844, 5.35, 20.997], [0.678, 2.339, 19.534], [2.949, 6.486, 19.261], [8.266, 9.247, 20.371], [4.748, 7.608, 19.545], [1.091, 2.84, 24.213], [9.88, 10.187, 16.755], [2.842, 5.502, 23.113], [9.836, 9.381, 24.581], [1.403, 5.15, 18.796], [7.541, 4.873, 18.578], [4.582, 3.52, 16.751], [9.974, 2.509, 16.92], [6.758, 4.396, 13.403], [4.719, 2.547, 18.917], [4.597, 8.817, 15.787], [6.302, 8.024, 14.258], [5.49, 0.281, 15.822], [10.156, 8.392, 19.637], [2.505, 2.558, 17.495], [6.582, 1.775, 17.24], [8.718, 3.528, 13.272], [0.503, 8.495, 17.646], [9.621, 7.836, 16.002], [1.163, 4.098, 16.766], [3.804, 2.475, 13.294], [6.388, 3.933, 15.512], [8.06, 3.646, 16.79], [7.458, 9.473, 15.663], [4.354, 4.542, 13.102], [1.24, 10.457, 18.7]]}, "structure_after_r2SCAN": {"cell_angstrom": [10.5, 10.5, 30.0], "elements": "O O O O O O O O O O Si O O Si O Si O Si Si Si O O Si O Si Si O O O O O O O O O Si Si Si Si O O O O Si Si Si Si O O O O O O Si O Si Si Si O Si Si O O O Si O O O O O O O O O Hf O O Hf O O O O Hf Hf O Hf Hf O O O O O O O Hf Hf Hf O O O Hf O O O O Hf O O O O O Hf Hf O O O O Hf O O O Hf Hf O O Hf Hf O O O Hf O Hf O O Hf Hf O Hf O Hf O O O Dy O Dy O O Dy Y O O O O Y O Dy Y O Y O O O", "tags": "11111101011001100110110011000111111010000000110010101101010001010100000021221212222211112112111112211221111222121222221121212211222221111121221111111111111111111111", "positions_angstrom": [[2.009, 5.818, 12.435], [4.047, 6.834, 13.691], [9.616, 10.008, 11.305], [1.264, 0.526, 10.334], [10.038, 5.346, 11.51], [0.624, 3.873, 13.536], [4.453, 9.65, 7.125], [10.311, 1.25, 13.365], [8.537, 1.467, 6.677], [8.342, 7.142, 10.71], [3.647, 5.774, 12.486], [7.376, 3.233, 5.364], [0.946, 4.693, 7.366], [6.336, 0.793, 12.402], [5.94, 0.144, 10.97], [6.876, 3.673, 9.287], [5.668, 2.308, 6.889], [8.843, 9.322, 15.425], [1.272, 2.137, 10.658], [7.638, 4.477, 6.405], [7.658, 4.585, 10.421], [6.995, 2.115, 9.699], [7.037, 1.801, 6.149], [3.736, 7.984, 9.184], [10.01, 2.782, 12.897], [10.398, 10.279, 9.903], [4.227, 7.091, 6.778], [0.634, 2.072, 6.957], [2.06, 8.692, 7.259], [9.538, 9.464, 13.982], [6.468, 6.335, 12.43], [4.109, 6.154, 10.976], [7.882, 0.755, 12.823], [10.32, 2.662, 11.288], [10.388, 6.354, 13.93], [10.15, 5.696, 7.389], [9.254, 6.293, 15.101], [1.544, 3.213, 7.695], [5.978, 0.838, 9.536], [6.539, 0.26, 5.772], [0.088, 8.867, 9.091], [5.784, 6.479, 8.754], [7.687, 3.846, 7.903], [4.573, 2.698, 8.015], [7.074, 7.599, 11.603], [4.856, 7.125, 9.931], [0.469, 8.68, 7.509], [9.09, 5.178, 6.264], [5.867, 8.114, 10.668], [5.279, 3.87, 8.929], [7.344, 8.672, 12.741], [10.352, 9.984, 6.733], [2.41, 2.374, 11.721], [9.323, 0.054, 12.802], [9.738, 0.863, 8.864], [0.526, 5.366, 12.799], [5.798, 6.813, 7.147], [8.923, 5.686, 10.366], [4.536, 1.378, 8.97], [9.944, 0.983, 7.263], [3.575, 8.362, 7.595], [7.729, 6.073, 14.719], [6.461, 5.6, 6.318], [5.319, 10.731, 13.519], [6.073, 9.755, 6.988], [5.926, 2.368, 12.306], [9.519, 5.755, 8.882], [6.605, 8.215, 6.836], [3.15, 3.108, 7.354], [6.627, 10.364, 8.404], [1.504, 2.949, 9.282], [10.481, 7.232, 6.992], [4.336, 1.29, 22.487], [2.908, 4.944, 15.788], [0.834, 8.011, 23.876], [0.832, 9.265, 22.293], [7.877, -0.067, 18.56], [6.083, 5.426, 22.776], [6.153, 2.684, 20.471], [0.836, 6.539, 22.489], [6.082, 4.052, 24.246], [7.83, 9.267, 22.294], [9.584, 5.428, 22.776], [4.336, 2.759, 23.878], [5.365, 6.447, 16.551], [0.904, 3.961, 20.13], [9.636, 1.171, 18.104], [9.568, 4.808, 20.586], [7.833, 6.542, 22.486], [7.234, 7.628, 19.176], [4.236, -0.051, 18.493], [0.837, 4.013, 22.296], [4.236, 5.017, 18.55], [6.065, 10.194, 20.5], [3.623, 6.887, 15.697], [0.796, 9.498, 20.254], [2.594, 1.441, 18.803], [2.586, 1.612, 24.304], [2.583, 4.053, 24.255], [2.218, 7.344, 17.123], [7.737, 4.017, 20.098], [9.579, 1.613, 24.304], [2.586, 6.863, 24.304], [6.066, 5.268, 20.554], [9.654, 5.183, 16.194], [5.994, 6.299, 18.459], [3.896, 1.788, 15.28], [6.083, 9.303, 24.252], [7.834, 1.295, 22.478], [4.334, 6.542, 22.485], [2.602, 0.038, 20.642], [9.581, 0.177, 22.777], [4.418, 3.792, 20.193], [6.082, 6.86, 24.303], [9.584, 6.863, 24.302], [4.34, 9.266, 22.291], [4.331, 4.014, 22.295], [2.583, 0.177, 22.776], [2.165, 8.076, 19.875], [8.204, 2.365, 19.046], [0.833, 1.29, 22.493], [4.189, 9.264, 20.062], [4.335, 8.011, 23.876], [9.576, 0.007, 20.699], [2.584, 9.304, 24.245], [7.834, 2.761, 23.872], [6.303, 1.314, 18.921], [2.652, 2.783, 20.344], [7.834, 4.019, 22.29], [6.088, 1.61, 24.301], [7.833, 8.011, 23.877], [9.582, 4.054, 24.248], [6.086, 0.174, 22.776], [2.596, 5.294, 20.672], [0.457, 2.227, 19.286], [2.706, 6.373, 18.923], [8.023, 9.163, 20.039], [4.499, 7.498, 19.239], [0.834, 2.763, 23.881], [9.669, 10.128, 16.569], [2.585, 5.425, 22.781], [9.579, 9.304, 24.249], [1.199, 5.035, 18.448], [7.243, 4.714, 18.217], [4.412, 3.43, 16.531], [9.74, 2.452, 16.671], [6.668, 4.28, 13.105], [4.491, 2.418, 18.665], [4.422, 8.707, 15.508], [6.21, 7.709, 14.287], [5.275, 0.171, 15.686], [9.889, 8.342, 19.34], [2.273, 2.522, 17.259], [6.405, 1.776, 16.99], [8.644, 3.39, 13.485], [0.364, 8.434, 17.407], [9.384, 7.772, 15.867], [1.008, 3.977, 16.332], [3.888, 2.241, 13.159], [6.105, 3.803, 15.152], [7.881, 3.646, 16.287], [7.255, 9.376, 15.5], [4.292, 4.38, 12.927], [1.021, 10.399, 18.404]]}, "notes_on_the_results": {"known_limit": "Where our DFT code holds a lanthanide's 4f shell in the core, it uses pslibrary's PAW files with an added f projector. That projector was set by agreement with VASP, so a repeat in VASP isn't wholly independent. "}, "run_times": ["melt and quench of 2 cells with the learned potential PET-MAD, 64 runs (164 atoms): 2,441 to 5,552 s each on 4 vCPUs (AMD EPYC, Intel Xeon).", "r²SCAN relaxation in our DFT code, 128 runs (164 atoms): 108 to 2,228 s each on 16 vCPUs (AMD EPYC, Intel Xeon).", "HSE06 single point in our DFT code, 4 runs (164 atoms): 458 to 1,429 s each on 16 vCPUs (AMD EPYC, Intel Xeon)."]}